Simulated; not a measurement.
{"what": "Decomposition of ZrF4 in the gas", "formula": "ZrF4", "about": "The first step by which one uncharged molecule falls into two, in the gas, which competes with atomic layer deposition. Routes of several steps, chains of radicals, reactions between molecules and those on surfaces weren't searched, and any of them can be far faster. The molecule is a precursor, a co-reactant or a possible by-product of a cycle that deposits a conductor, and may never have been made. Formulas show which atoms are joined, and no multiple bonds.", "method": {"program": "The DFT code, in Gaussian basis sets, with all electrons and scalar relativity (X2C), but for the values that are marked as in plane waves.", "search": "The learned potential OrbMol-v2 searched each species' shapes, conformers and spins. It also ranked the breaking of every bond outside a ring, and the usual eliminations, in which an atom or group moves through a ring of up to six to another that then leaves. It sought the saddles of up to six with low products. DFT followed the loss of each ligand from a metal, and what the potential found likeliest of the rest. Retro-ene steps, those that break two bonds of a ring, and most within one alkyl group weren't searched.", "structures": "The lowest few forms of each low spin, and the saddles, were relaxed in PBE0-D3(BJ), which also gave the harmonic vibrations. That used x2c-TZVPPall on C and H, and the energies' basis on other atoms.", "energies": "Single points on those structures, each with a search for lower electronic states, in x2c-TZVPPall (quadruple zeta from K on) with added diffuse functions, and with no counterpoise correction. Open shells are unrestricted, and so is a singlet where that lowers it. Each species has the spin that is lowest in ωB97M-V, which is the main method, and a saddle has the molecule's. ωB97M(2) is a double hybrid, which can fail badly for a partly filled d shell.", "CCSD(T)": "On restricted Hartree–Fock orbitals, in x2c-TZVPPall, plus MP2's change on going to x2c-QZVPPall with added diffuse functions. Hf to Hg instead have cc-pwCVTZ-PP and cc-pwCVQZ-PP, with core potentials. The valence is correlated, with any shells just under it. It isn't extrapolated to a complete basis.", "plane_waves": "Four functionals that are used on metals' surfaces are shown for comparison, and enter no rate. They are PAW single points on the same structures and spins, with 10 Å or more between periodic images, and cutoffs centred on 510 or 570 eV. RPBE has no dispersion, and optB88-vdW is close kin to rev-vdW-DF2, so their agreement shows little.", "thermal_terms": "An ideal gas of rigid rotors with unscaled harmonic vibrations, in one conformer. The entropy of modes under about 100 cm⁻¹ is damped by Grimme's formula. All the methods share these terms, and the spin–orbit shift.", "charges_and_bond_orders": "Intrinsic charges come from the DFT code's own form of intrinsic atomic orbitals, and bond orders are Wiberg–Mayer indices in similar orbitals.", "rates": "A channel with a saddle has transition-state theory's rate, with no tunnelling. One without is a rough ceiling, as no path was calculated: the equilibrium constant, times the rate at which its products would rejoin at every collision of hard spheres 5 Å across. That ceiling and kT/h cap every channel. A barrier to rejoining, a change of spin or the need to line up can make the real rate lower by powers of ten. Each is then slowed to 100 Pa of N2 by Lindemann and Hinshelwood's formula, with strong collisions and harmonic states. They're forward rates alone, and an error of 10 kJ/mol changes one 8-fold at 300 °C. The shared entropies' error can be tenfold too, and isn't in the spread."}, "check_against_measurements": "On 30 measured transition metals' bond enthalpies (nearly all to F, Cl or methyl, and none of them to Zr or Hf), ωB97M-V is off by a mean of 18 kJ/mol (4.8%), and passes the marks that were set beforehand. On 19 measured enthalpies of splitting dimers (halides of Li, Na, K, Al, Ga, In, Sn and Fe, and Al2Me6), ωB97M-V is off by a mean of 5 kJ/mol (3.1%), and passes the marks that were set beforehand. Its cases on iron's chlorides hadn't all given a value. Those had too few cases like this molecule's fastest channel to check it. Against 5 measured rates of silanes' and aluminium alkyls' eliminations at high pressure, the rates were off by a mean factor of 18.1 in ωB97M-V, 19.8 in PBE0-D3(BJ) and 86.0 in r²SCAN-D4. As free-energy barriers, in ωB97M-V, 8 differences between them of over 0.2 eV (0.68 on average) were 29% off, and 100% had the right sign. So ωB97M-V missed our pass mark (tenfold, with differences under 50% off and 85% right in sign). No transition metal's rate was checked, nor the slowing at low pressure.", "searched": {"starts_of_the_molecule": 20, "channels_ranked_by_the_learned_potential": 2, "saddles_sought": 0, "saddles_that_it_found": 0}, "channels": [{"reaction": "ZrF4 → ZrF3 + F", "how": "a ligand leaves the metal", "products_less_the_molecule": {"enthalpy_at_298_K_kJ_per_mol": {"ωB97M-V": 651.8, "PBE0-D3(BJ)": 638.2, "r²SCAN-D4": 650.8, "ωB97M(2)": 648.7, "CCSD(T)": 650.5}, "agreement": "They agree on its sign, and span 14 kJ/mol, or 2% of ωB97M-V's.", "the_same_in_plane_waves": {"rev-vdW-DF2": 672.6, "r²SCAN+rVV10": 653.9, "optB88-vdW": 667.8, "RPBE": 637.9}, "spin–orbit_shift_within_those_kJ_per_mol (self-consistent two-component PBE0's)": -1.7, "PBE0-D3(BJ)_entropy_at_298_K_and_1_bar_J_per_mol_K": 148}, "ceiling_on_the_forward_rate_at_300_°C": {"log10_per_s_in_100_Pa_of_N2": {"ωB97M-V": -41.9, "PBE0-D3(BJ)": -40.7, "r²SCAN-D4": -41.8, "ωB97M(2)": -41.6, "CCSD(T)": -41.8}, "in_ωB97M-V": {"at_high_pressure": {"log10_per_s": -41.8, "Arrhenius_energy_kJ_per_mol": 648, "log10_of_the_prefactor_per_s": 17.3}, "log10_of_the_share_of_10_Pa_of_this_reactant_that_this_step_alone_would_split_at_equilibrium": -23.9}}}], "oligomers": {"Zr2F8 → 2 ZrF4": {"enthalpy_at_298_K_kJ_per_mol": {"ωB97M-V": 97.2, "PBE0-D3(BJ)": 83.0, "r²SCAN-D4": 94.9, "ωB97M(2)": 97.4, "CCSD(T)": 104.5}, "agreement": "They agree on its sign, and span 21 kJ/mol, or 22% of ωB97M-V's.", "the_same_in_plane_waves": {"rev-vdW-DF2": 73.9, "r²SCAN+rVV10": 100.0, "optB88-vdW": 80.6, "RPBE": 33.1}, "spin–orbit_shift_within_those_kJ_per_mol (self-consistent two-component PBE0's)": -0.1, "PBE0-D3(BJ)_entropy_at_298_K_and_1_bar_J_per_mol_K": 147}, "log10_of_the_share_of_formula_units_that_are_single_in_10_Pa": {"100 °C": {"ωB97M-V": -1.2, "PBE0-D3(BJ)": -0.3, "r²SCAN-D4": -1.0, "ωB97M(2)": -1.2, "CCSD(T)": -1.7}, "200 °C": {"ωB97M-V": 0.0, "PBE0-D3(BJ)": 0.0, "r²SCAN-D4": 0.0, "ωB97M(2)": 0.0, "CCSD(T)": -0.2}, "300 °C": {"ωB97M-V": 0.0, "PBE0-D3(BJ)": 0.0, "r²SCAN-D4": 0.0, "ωB97M(2)": 0.0, "CCSD(T)": 0.0}, "400 °C": {"ωB97M-V": 0.0, "PBE0-D3(BJ)": 0.0, "r²SCAN-D4": 0.0, "ωB97M(2)": 0.0, "CCSD(T)": 0.0}}}, "these_channels_together": {"conditions": "10 Pa of the vapour in 100 Pa of N2. In ωB97M-V at 300 °C the fastest is ZrF4 → ZrF3 + F, which has only a ceiling. Each channel is weighted by the share of the formula units that are in its reactant.", "fastest_of_them_at_300_°C": "the same in every method", "log10_of_the_ceiling_on_the_forward_rate_per_s": {"100 °C": {"ωB97M-V": -74.7, "PBE0-D3(BJ)": -71.9, "r²SCAN-D4": -74.4, "ωB97M(2)": -74.3, "CCSD(T)": -75.0}, "200 °C": {"ωB97M-V": -54.4, "PBE0-D3(BJ)": -52.9, "r²SCAN-D4": -54.3, "ωB97M(2)": -54.0, "CCSD(T)": -54.4}, "300 °C": {"ωB97M-V": -41.9, "PBE0-D3(BJ)": -40.7, "r²SCAN-D4": -41.8, "ωB97M(2)": -41.6, "CCSD(T)": -41.8}, "400 °C": {"ωB97M-V": -33.3, "PBE0-D3(BJ)": -32.3, "r²SCAN-D4": -33.2, "ωB97M(2)": -33.0, "CCSD(T)": -33.2}}, "spread_across_methods_in_powers_of_ten": {"100 °C": 3.1, "200 °C": 1.5, "300 °C": 1.2, "400 °C": 1.0}, "°C_at_which_the_ceiling_on_the_forward_rate_reaches_0.01_per_s": {"ωB97M-V": "over 800", "PBE0-D3(BJ)": "over 800", "r²SCAN-D4": "over 800", "ωB97M(2)": "over 800", "CCSD(T)": "over 800"}, "°C_at_which_ZrF4 → ZrF3 + F_alone_would_split_1%_of_10_Pa_of_its_reactant_at_equilibrium": {"ωB97M-V": "over 800", "PBE0-D3(BJ)": "over 800", "r²SCAN-D4": "over 800", "ωB97M(2)": "over 800", "CCSD(T)": "over 800"}}, "species": [{"species": "ZrF4", "spin_in_ωB97M-V": "singlet", "in_PBE0-D3(BJ)": {"ligands": [{"ligand": "F", "count": 4, "distances_Å": {"Zr–F": [1.891]}, "summed_bond_order": 0.84, "intrinsic_charge_e": -0.49}], "centre's_charge_e": {"intrinsic": 1.98, "Bader": 2.78}, "dipole_moment_D": 0.01, "highest_filled_level_eV": -12.21, "orbital_gap_eV": 10.99, "zero_point_energy_kJ_per_mol": 21.3, "entropy_at_298_K_J_per_mol_K": 322, "atoms_Å": "Zr 0.000 0.000 0.000; F 1.043 0.779 1.372; F -0.950 1.355 -0.916; F -1.222 -1.228 0.759; F 1.133 -0.908 -1.212"}}, {"species": "Zr2F8", "spin_in_ωB97M-V": "singlet", "in_PBE0-D3(BJ)": {"ligands": [{"ligand": "F", "count": 6, "distances_Å": {"Zr–F": [1.883]}, "summed_bond_order": 0.87, "intrinsic_charge_e": -0.48}, {"ligand": "F, bridging", "count": 2, "distances_Å": {"Zr–F": [2.063, 2.202]}, "summed_bond_order": 0.77, "intrinsic_charge_e": -0.54}], "distances_from_the_first_centre_to_the_others_Å": [3.535], "first_centre's_charge_e": {"intrinsic": 1.96, "Bader": 2.82}, "atoms_Å": "Zr 0.000 0.000 0.000; F -1.427 0.043 -1.227; F 1.437 -1.477 -0.101; F 1.205 1.242 -0.748; F -0.408 0.779 1.665; Zr 0.696 -3.400 0.674; F 2.079 -3.396 1.951; F -0.751 -1.931 0.745; F 1.175 -4.204 -0.959; F -0.519 -4.651 1.392"}}, {"species": "ZrF3", "spin_in_ωB97M-V": "doublet", "spins_relaxed_in_DFT": ["doublet"], "in_PBE0-D3(BJ)": {"ligands": [{"ligand": "F", "count": 3, "distances_Å": {"Zr–F": [1.9]}, "summed_bond_order": 0.84, "intrinsic_charge_e": -0.51}], "centre's_charge_e": {"intrinsic": 1.52, "Bader": 2.18}, "atoms_Å": "Zr 0.000 0.000 0.000; F 0.527 1.354 1.225; F -1.794 -0.073 -0.623; F 1.268 -1.280 -0.603"}}, {"species": "F", "spin_in_ωB97M-V": "doublet"}], "relaxed_again_in_plane_waves": {"method": "From the same search, relaxed in rev-vdW-DF2 with the spin held, and with vibrations by finite differences. Its entropy is harmonic, at 1 bar, with softer modes raised to 50 cm⁻¹.", "species": [{"species": "ZrF4", "in_rev-vdW-DF2": {"spin": "singlet", "entropy_at_298_K_J_per_mol_K": 324, "wavenumbers_cm⁻¹_(imaginary_as_negative)": "160 160 167 167 168 647 656 657 657"}}, {"species": "Zr2F8", "in_rev-vdW-DF2": {"spin": "singlet", "entropy_at_298_K_J_per_mol_K": 517, "wavenumbers_cm⁻¹_(imaginary_as_negative)": "28 40 65 73 98 112 127 156 169 179 185 187 211 226 319 356 476 485 644 652 657 661 669 670"}}]}, "notes_on_the_results": {"doubts": ["The splitting of Zr2F8 isn't counted as decomposition. In ωB97M-V, 6.75% of the formula units in 10 Pa are single ZrF4 at 100 °C, and 100% at 400 °C. The total lacks their reactions with each other, and the oligomers' own channels."]}, "run_times": ["search over shapes, conformers and spins, with the learned potential OrbMol-v2, 3 runs (4 to 10 atoms): 13 to 82 s each on 4 vCPUs (AMD EPYC, Intel Xeon).", "rev-vdW-DF2 relaxations and vibrations in plane waves, in the DFT code, 2 runs (5 to 10 atoms): 430 to 1,122 s each on 8 vCPUs (AMD EPYC).", "single points in four functionals in plane waves, in the DFT code, 6 runs (1 to 10 atoms): 52 to 344 s each on 8 vCPUs (AMD EPYC, Intel Xeon).", "PBE0-D3(BJ) relaxations and vibrations, in the DFT code, 3 runs (1 to 5 atoms): 5 to 215 s each on 4 vCPUs (AMD EPYC).", "single points in four functionals, with PBE0's charges and bond orders, in the DFT code, 3 runs (1 to 5 atoms): 7 to 40 s each on 4 vCPUs (AMD EPYC).", "survey of the ways to fall apart, with the learned potential OrbMol-v2 (5 atoms): 19 s on 4 vCPUs (AMD EPYC).", "PBE0 single points without and with spin–orbit coupling, in the DFT code, 4 runs (2 to 10 atoms): 4 to 46 s each on 4 vCPUs (AMD EPYC, Intel Xeon).", "CCSD(T) in a triple-zeta basis, and MP2 in a quadruple-zeta one, in the DFT code, 2 runs (4 to 5 atoms): 27 to 443 s each on 8 vCPUs (AMD EPYC, Intel Xeon).", "PBE0-D3(BJ) relaxations and vibrations, in the DFT code (10 atoms): 1,906 s on 8 vCPUs (Intel Xeon).", "single points in four functionals, with PBE0's charges and bond orders, in the DFT code (10 atoms): 93 s on 8 vCPUs (AMD EPYC).", "CCSD(T) in a triple-zeta basis, and MP2 in a quadruple-zeta one, in the DFT code (10 atoms): 597 s on 16 vCPUs (AMD EPYC).", "CCSD(T) in a triple-zeta basis, and MP2 in a quadruple-zeta one, in the DFT code (1 atoms): 4 s on 4 vCPUs (AMD EPYC)."]}